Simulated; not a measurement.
{"formula": "Mn3TeO8", "space_group": "P1", "property": "band gap", "method": {"name": "HSE06, without phonons or spin–orbit coupling, but for the values that name the coupling", "program": "dft", "known_error": "In our tests on 44 magnetic insulators of 3d metals, HSE06 missed the measured gap, mostly an edge of absorption, by 0.7 eV on average, and was usually too wide."}, "notes": ["Whether the gap is direct is judged in the zone of the magnetic cell, which is twice as large as the crystal's primitive cell and folds its bands.", "That is with the moments along c, and is only an estimate, since a magnet's band edges may be other states in the two methods.", "The remaining notes are on the crystal's structure and ground state.", "r²SCAN+U can choose the wrong magnetic order, or give one to a crystal that really has none."], "caution": "The crystal's structure or ground state is in some doubt; see the notes after the results.", "structure": {"cell": {"a": 4.546, "b": 4.909, "c": 5.581, "alpha": 87.87, "beta": 87.43, "gamma": 85.61}, "sites": [["Mn", "1a", 0, 0, 0], ["Mn", "1a", 0.0123, 0.4994, 0.3125], ["Mn", "1a", 0.5049, 0.0023, 0.4891], ["Te", "1a", 0.5041, 0.4965, 0.7926], ["O", "1a", 0.2425, 0.1698, 0.2754], ["O", "1a", 0.2407, 0.6621, 0.0307], ["O", "1a", 0.2746, 0.1816, 0.7598], ["O", "1a", 0.2827, 0.6925, 0.5407], ["O", "1a", 0.7275, 0.3089, 0.5314], ["O", "1a", 0.729, 0.807, 0.7448], ["O", "1a", 0.7615, 0.331, 0.0219], ["O", "1a", 0.7684, 0.8351, 0.2599]], "relaxed_in": "r²SCAN+U (U = 1.7 eV on Mn)", "starting_structure": "a calculated one from the Open Quantum Materials Database"}, "values": {"band_gap_eV": 2.23, "gap_type": "indirect", "least_direct_gap_eV": 2.27, "band_gap_with_spin_orbit_eV": 2.23, "sizes_of_the_largest_moments_within_atomic_spheres_μB": {"Mn": 3.31}}, "ground_state": {"method": "r²SCAN+U", "program": "dft", "energy_above_hull_meV_per_atom": 29, "band_gap_eV": 0.92, "band_gap_with_spin_orbit_eV": 0.92, "magnetic_order": "antiferromagnetic", "kind_of_order_is_decided_in_this_method": false}, "notes_on_the_results": {"notes": ["Spin–orbit coupling doesn't change the gap in r²SCAN+U on this structure, and so is taken not to change HSE06's.", "The remaining notes are on the crystal's structure and ground state.", "The magnetic order is undecided, since the lowest states are too close to rank with confidence.", "The gap depends on the order: in r²SCAN+U and on the same k-points, another state, with a net moment of 11.0 μB per formula unit, has a gap that is 0.70 eV narrower."]}, "run_times": {"this_property": ["HSE06 single point with band energies (24 atoms, 36 k-points, bands at 7 k-points, spin-polarised): 2.1 min on 16 vCPUs (AMD EPYC)."]}}